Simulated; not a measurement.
{"formula": "MgFe3Rh4", "space_group": "Pmmm", "property": "magnetic ground state among collinear orders", "method": {"name": "r²SCAN", "program": "dft", "known_error": "On metals of V to Ni other than oxides and halides in our tests, it told rightly whether a magnet has a net moment or is an antiferromagnet in 82 of 96, made strong magnets' net moments 14% too large on average, and gave moments to 13 of 22 that have no magnetic order. Its competing phases and elements may have used any of our builds. Put on one zero, their energies agreed within 0.13 meV per atom in nine of ten, but about one magnetic run in fifty ended in another state."}, "notes": ["The moments are spins alone, and a site's is that within a sphere whose radius is about 0.4 of its atom's shortest bond.", "A label such as Fe1 counts that element's sites, in the structure's order.", "Moments that are too large can reverse the polarisation's sign, as they do in iron.", "r²SCAN puts the magnetic metals Cr, Fe and Co too low in energy beside many of their compounds, so one that has been made can seem unstable, most of all where that element is among its competing phases.", "In our tests r²SCAN made most magnetic metals' net moments too large, a few by over half. A weak moment can be several times too large, and even a large one may not be real."], "caution": "Some of these results are doubtful; see the notes after them.", "values": {"magnetic_order": "ferromagnetic", "kind_of_order_is_decided_in_this_method": true, "net_moment_μB_per_formula_unit": 13.66, "magnetisation_T": 1.45, "site_moments_μB": {"Mg": -0.05, "Fe1": 3.49, "Fe2": 3.48, "Rh1": 0.76, "Rh2": 1.09, "Rh3": 0.95}, "spin_polarisation_at_fermi_level_percent": -43, "list_of_orders": [{"order": "parallel spins", "energy_meV_per_magnetic_atom": 0}, {"order": "spins opposed in none of the Fe1–Fe1 pairs at 3.01 Å, none of the Fe1–Fe2 pairs at 3.03 Å, all of the Fe2–Fe2 pairs at 4.23 Å and none at 4.30 Å", "energy_meV_per_magnetic_atom": 80}, {"order": "spins opposed in all of the Fe1–Fe1 pairs at 3.01 Å, none of the Fe1–Fe2 pairs at 3.03 Å, none of the Fe2–Fe2 pairs at 4.23 Å and none at 4.30 Å", "energy_meV_per_magnetic_atom": 135}]}, "structure": {"cell": {"a": 3.006, "b": 4.273, "c": 8.527}, "sites": [["Mg", "1a", 0, 0, 0], ["Fe", "1c", 0, 0, 0.5], ["Fe", "2r", 0, 0.5, 0.2478], ["Rh", "1f", 0.5, 0.5, 0], ["Rh", "1h", 0.5, 0.5, 0.5], ["Rh", "2s", 0.5, 0, 0.2604]], "relaxed_in": "r²SCAN", "starting_structure": "a calculated one from the Alexandria database"}, "ground_state": {"method": "r²SCAN", "program": "dft", "energy_above_hull_meV_per_atom": 10}, "notes_on_the_results": {"notes": ["By their coarse meshes of k-points, the list's energies can be several meV off.", "The polarisation is averaged over about 0.1 eV, and is negative since it favours the minority spin.", "The crystal lies 10 meV per atom above another structure of this formula, one built by analogy with a form of MgRh₄Zn₃, in space group R-3m.", "This is the lowest state found from 18 collinear starts. The list's distances and energies, per Fe, are from rougher runs with fewer k-points, on the structure relaxed from parallel spins. With the two compared states relaxed and with the full k-points, the best other state lies 79 meV per Fe higher. The list leaves out further states, from +140 up.", "The ground state leaves out spin–orbit coupling, which is strong on Rh, and can change or remove the moments, and with them the order and any gap."]}}